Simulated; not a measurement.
{"formula": "Mg2Al2Se4S", "space_group": "P-3m1", "property": "Bader charges", "method": {"name": "r²SCAN+rVV10, with Bader's analysis of the density", "program": "our DFT code", "known_error": "In our tests on over 100 crystals, our DFT code's and VASP's mean charges of an element differed by 0.01 e in the median, and by about 0.3 e at most, in perchlorates, where our DFT code's match a calculation with all the electrons."}, "notes": ["Sites are numbered by element in the order of the structure's list, and are given only where an element's atoms differ by 0.05 e or more.", "A Bader charge is not an oxidation state: in a salt it's usually smaller, and in an alloy it also counts how the atoms share the space.", "Our own script averages the atoms' charges, and gives any maximum of the density on a bond between two like atoms of a non-metal or metalloid to those atoms.", "The remaining notes are on the crystal's structure and ground state.", "The gap in r²SCAN+rVV10 is typically 20 to 30% too narrow, by our tests."], "values": {"mean_charges_e": {"Mg": 1.7, "Al": 2.21, "Se": -1.53, "S": -1.69}, "charges_of_unlike_sites_e": {"Se1": -1.49, "Se2": -1.57}, "mean_basin_volumes_Å3": {"Mg": 5.8, "Al": 6.4, "Se": 36.7, "S": 31.0}}, "structure": {"cell": {"a": 3.83, "c": 15.908}, "sites": [["Mg", "2d", "1/3", "2/3", 0.0931], ["Al", "2d", "1/3", "2/3", 0.673], ["Se", "2d", "1/3", "2/3", 0.3944], ["Se", "2d", "1/3", "2/3", 0.8165], ["S", "1a", 0, 0, 0]], "relaxed_in": "r²SCAN+rVV10", "starting_structure": "a calculated one, made by putting other elements into a structure from the Materials Project or the Crystallography Open Database and relaxing it with the learned potential PET-OMat"}, "ground_state": {"method": "r²SCAN+rVV10", "program": "our DFT code", "energy_above_hull_meV_per_atom": 29, "magnetic_order": "none"}, "run_times": {"this_property": ["Our DFT code, r²SCAN+rVV10 single point with Bader charges (9 atoms, 225 k-points): 17 s on 4 vCPUs (AMD EPYC)."]}}